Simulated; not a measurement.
{"formula": "CuNi2GeO6", "space_group": "R3", "property": "band gap", "method": {"name": "HSE06, without phonons or spin–orbit coupling", "program": "dft", "known_error": "In our tests on 44 magnetic insulators of 3d metals, HSE06 missed the measured gap, mostly an edge of absorption, by 0.7 eV on average, and was usually too wide."}, "notes": ["The least direct gap is taken within one spin.", "HSE06's band edges were sought on its k-mesh, at points where the ground state's bands lie at or near their edges, and where its own levels pointed to a narrower gap. So a place that symmetry doesn't fix is usually taken from those bands, and is only rough.", "HSE06 can hold up moments and open a false gap in a compound that is really a metal, as many with one d electron or a mixed valence are.", "Coordinates of k are in the reciprocal axes of the conventional cell.", "The remaining notes are on the crystal's structure and ground state.", "r²SCAN binds monovalent Cu in oxides too weakly against divalent Cu and the metal, by about 0.1 eV for each Cu atom in our test against measurement. So it makes Cu₂O unstable against CuO and Cu, though the real one is stable.", "r²SCAN+U can choose the wrong magnetic order, or give one to a crystal that really has none."], "caution": "The crystal's structure or ground state is in some doubt; see the notes after the results.", "structure": {"cell": {"a": 4.931, "c": 13.428}, "sites": [["Cu", "3a", 0, 0, 0], ["Ni", "3a", 0, 0, 0.1996], ["Ni", "3a", 0, 0, 0.7046], ["Ge", "3a", 0, 0, 0.5034], ["O", "9b", 0.0145, 0.3644, 0.7732], ["O", "9b", 0.0351, 0.6683, 0.2673]], "relaxed_in": "r²SCAN+U (U = 2.4 eV on Ni)", "starting_structure": "a calculated one from the Alexandria database"}, "values": {"band_gap_eV": 0.14, "gap_type": "indirect", "valence_top_at": "Γ", "conduction_bottom_at": "zone-boundary point k = (0.5, 0, 0.5)", "least_direct_gap_eV": 0.56, "least_direct_gap_at": "near k = (0.29, 0.12, 0.2)", "sizes_of_the_largest_moments_within_atomic_spheres_μB": {"Ni": 1.6, "Cu": 1.03, "O": 0.19}}, "ground_state": {"method": "r²SCAN+U", "program": "dft", "energy_above_hull_meV_per_atom": 84, "band_gap_eV": 0.0, "magnetic_order": "ferrimagnetic"}, "notes_on_the_results": {"notes": ["Both edges belong to the majority spin.", "The remaining notes are on the crystal's structure and ground state.", "The crystal's relaxation began in space group P1 with 10 atoms in the primitive cell, and ended within 0.03 Å of the higher symmetry of space group R3.", "The crystal comes out as a metal with its U, which suits insulators: a U favours moments, and an order of charges or orbitals that would open a gap can be missed."]}, "run_times": {"this_property": ["HSE06 single point with band energies, 6 runs (10 atoms, 180 k-points, spin-polarised): from 2.4 min (bands at 11 k-points) to 2.9 min (bands at 15 k-points) on 16 vCPUs (AMD EPYC), summing to 16 min.", "PBEsol+U single point, 6 runs (10 atoms, 3×3×3 k-mesh, spin-polarised): 8 to 11 s each on 4 vCPUs (AMD EPYC), summing to 57 s.", "PBEsol+U search for the lowest filling of the orbitals (10 atoms, 3×3×3 k-mesh, spin-polarised, light settings): 14 s on 4 vCPUs (AMD EPYC).", "Together these used 4.3 vCPU-hours."]}}